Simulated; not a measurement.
{"formula": "Rb6AuBr3Cl2", "space_group": "C2/m", "property": "Bader charges", "method": {"name": "r²SCAN+rVV10, with Bader's analysis of the density", "program": "our DFT code", "known_error": "In our tests on over 100 crystals, our DFT code's and VASP's mean charges of an element differed by 0.01 e in the median, and by about 0.3 e at most, in perchlorates, where our DFT code's match a calculation with all the electrons."}, "notes": ["A Bader charge is not an oxidation state: in a salt it's usually smaller, and in an alloy it also counts how the atoms share the space.", "Our own script averages the atoms' charges, and gives any maximum of the density on a bond between two like atoms of a non-metal or metalloid to those atoms.", "The values leave out spin–orbit coupling.", "The remaining notes are on the crystal's structure and ground state.", "In our tests on compounds of Rh, Ir, Pd, Pt or Au with oxygen or a halogen, the gap in r²SCAN+rVV10 was typically 30 to 50% narrower than HSE06's, which may itself be too wide."], "values": {"mean_charges_e": {"Rb": 0.83, "Au": -0.78, "Br": -0.83, "Cl": -0.86}, "mean_basin_volumes_Å3": {"Rb": 29.3, "Au": 50.7, "Br": 48.3, "Cl": 41.3}}, "structure": {"cell": {"a": 20.789, "b": 4.762, "c": 9.562, "beta": 103.18}, "sites": [["Rb", "4i", 0.1679, 0, 0.0929], ["Rb", "4i", 0.1693, 0, 0.5768], ["Rb", "4i", 0.4961, 0, 0.7462], ["Au", "2a", 0, 0, 0], ["Br", "2c", 0, 0, 0.5], ["Br", "4i", 0.335, 0, 0.1676], ["Cl", "4i", 0.3322, 0, 0.6647]], "relaxed_in": "r²SCAN+rVV10", "starting_structure": "a calculated one from the Alexandria database"}, "ground_state": {"method": "r²SCAN+rVV10", "program": "our DFT code", "energy_above_hull_meV_per_atom": 27, "magnetic_order": "none"}, "run_times": {"this_property": ["Our DFT code, r²SCAN+rVV10 single point with Bader charges (12 atoms, 96 k-points): 14 s on 16 vCPUs (Intel Xeon)."]}}